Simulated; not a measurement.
{"subject": "Diffusion of one Sn adatom at an A step (with a square microfacet) of fcc Co(111)", "series": ["Adatoms at an A step (with a square microfacet) of fcc Co(111), in which the adatom changes", "Sn adatoms at an A step (with a square microfacet) of metals' close-packed faces, in which the substrate's metal changes"], "substrate": "The cell has Co₈₀ and one adatom, in 10.06 × 10.37 Å at 90°, and is 24.0 Å high. It was cut from the fcc crystal (a = 3.557 Å in RPBE), with close-packed rows along x, and its lowest 40 atoms are held. The slab is the vicinal (3 2 2) face, whose straight steps have no kinks and lie only four or five rows apart. In RPBE the slab's moments of over 0.3 μB are all parallel. The clean slab was relaxed in each semilocal method, also from one random shake, which found nothing lower by over 0.02 eV. No other reconstruction was tried, whatever the real face does.", "method": {"RPBE": "Plane-wave PAW in the DFT code, with a cutoff of 420 eV (the middle of a smooth one), 3 × 3 k-points centred on Γ, Gaussian smearing of 0.15 eV extrapolated to zero, and a dipole correction. Spin is collinear, with a free moment. Each site and saddle is converged to 0.03 eV/Å on DFT's own forces, and each saddle's DFT curvature along its path is negative or nearly zero, unless a doubt says otherwise. Forces had an SCF tolerance of 1e-6 eV an atom, which is looser than the default. Each energy had the default, and the program's search for lower electronic states. In a magnetic slab that search keeps the order of the slab's moments.", "r²SCAN+rVV10": "Converged in the same way at its own lattice constant (-1.5%), with a cutoff of 510 eV. Its points began at RPBE's, and it had no search of its own for other sites or paths.", "search": "The learned potential PET-OMat-S v1.0.0, corrected to this case's 33 RPBE points, proposed the structures. From 17 unlike places it found 4 sites and traced 3 paths between sites, and 1 exchange with one surface atom, of which DFT followed the lowest if it came within about 0.6 eV of the hops. Every energy here is DFT's, but which sites a saddle joins, and the stability of each point in other directions, rest on that corrected potential.", "left_out": "The energies have no zero-point or thermal part, and no spin–orbit coupling. The cell is neutral, and the surface has no defects but those named."}, "known_errors": ["Against 5 measured barriers along steps, r²SCAN+rVV10's median error is 35% (0.27 eV), and against 10 measured Ehrlich–Schwoebel barriers it is 0.15 eV (120% of their mean size), with 0.68 eV the worst. PBEsol's are 39% and 136%, and RPBE's 30% and 98%. Always guessing the median measured value would err by 18% and 0.05 eV (44%), so both miss our marks. It was noticed afterwards that one measured descent probably counts from a trap at the step's brink. Counted so, r²SCAN+rVV10's median error falls to 0.10 eV (85%), which still misses. Real steps have kinks, at which descent can be easier. On flat faces, mostly of metals, r²SCAN+rVV10's barriers have a median error of 26% against 87 measurements, which misses our mark of 20%.", "Against 26 measured adsorption energies of metal atoms, nearly all on metals, r²SCAN+rVV10's median error is 26% (0.53 eV; always guessing the measured median gives 15%), and it binds too strongly in 21. That misses our mark of 10%.", "A harder search from other starts, begun on another potential, was made for 7 random cases of this sort (1 slower one had not ended, and may do worse). It changed none of 27 barriers by over 0.03 eV, and 1 more had a value in only one of the searches. Rearranged structures are only met by chance, and it met one over 0.1 eV below the usual search's lowest in none of those cases.", "In 4 random cases at steps, one more layer with a finer k-mesh and more vacuum changed barriers by a mean of 0.02 eV (4% of their mean size) and at most 0.05 eV, and adsorption energies by a mean of 0.01 eV (1% or less of their mean size) and at most 0.01 eV. It changed one case's Ehrlich–Schwoebel barriers by more, from +0.09 to -0.06 eV by a hop, and from -0.07 to -0.16 by exchange. Wider terraces weren't tried. "], "meanings": "An adsorption energy is from the clean slab and the free atom, and is negative where the atom binds. The terrace's hop runs along the step, between the first and second rows behind the edge's own. A barrier for descending counts from the lowest site at the brink, or from the terrace's if the brink has none. An Ehrlich–Schwoebel barrier is the descent's saddle less that of the terrace's hop. In an exchange the adatom takes the place of an atom of the edge, and pushes it out to the step's foot. Exchange on the terrace and along the foot isn't covered, though on some (100) faces it is the terrace's easier move.", "energies_eV": {"barrier for hopping on the terrace": {"RPBE": 0.029, "r²SCAN+rVV10": 0.103}, "barrier for hopping along the step's foot": {"RPBE": 0.194, "r²SCAN+rVV10": 0.216}, "barrier for descending by a hop": {"RPBE": 0.473, "r²SCAN+rVV10": 0.707}, "Ehrlich–Schwoebel barrier, by a hop": {"RPBE": 0.446}, "barrier for descending by exchange": {"RPBE": 0.505, "r²SCAN+rVV10": 0.547}, "Ehrlich–Schwoebel barrier, by exchange": {"RPBE": 0.478}, "energy at the step's foot, from the terrace": {"RPBE": -0.573}, "adsorption energy at the step's foot": {"RPBE": -4.061, "r²SCAN+rVV10": -4.787}}, "rates_per_second": {"about": "At 25, 100, 250 and 400 °C, for crossing one copy of that saddle from the site that its barrier counts from, by transition-state theory with no tunnelling or recrossing. Every method takes RPBE's prefactors, which treat the adatom alone, on a held slab, as a quantum harmonic oscillator. The prefactors haven't been checked against measurements, and an error of 0.1 eV in a barrier changes a rate 49-fold at 25 °C and 5.6-fold at 400 °C.", "hopping on the terrace": {"prefactor": "8.5e11, 8.5e11, 8.5e11, 8.5e11 (from vibrations of 1.2, 1.3 and 4.1 THz at the site, and 1.7 and 4.1 THz across the saddle)", "RPBE": "2.8e11, 3.5e11, 4.5e11, 5.2e11", "r²SCAN+rVV10": "1.5e10, 3.5e10, 8.7e10, 1.4e11"}, "hopping along the step's foot": {"prefactor": "1.6e12, 1.6e12, 1.6e12, 1.6e12 (from vibrations of 1.5, 2.8 and 3.4 THz at the site, and 2.5 and 3.6 THz across the saddle)", "RPBE": "8.3e8, 3.8e9, 2.1e10, 5.6e10", "r²SCAN+rVV10": "3.5e8, 1.9e9, 1.3e10, 3.8e10"}, "descending by a hop": {"prefactor": "6.4e11, 6.4e11, 6.4e11, 6.4e11 (from vibrations of 0.7, 1.7 and 4.1 THz at the site, and 1.8 and 4.2 THz across the saddle)", "RPBE": "6.5e3, 2.6e5, 1.8e7, 1.8e8", "r²SCAN+rVV10": "7.2e-1, 1.8e2, 9.9e4, 3.3e6"}, "descending by exchange": {"prefactor": "8.5e11, 8.5e11, 8.5e11, 8.5e11 (assumed to be that for hopping on the terrace, so these rates may be tenfold off or more)", "RPBE": "2.5e3, 1.3e5, 1.2e7, 1.4e8", "r²SCAN+rVV10": "4.8e2, 3.5e4, 4.6e6, 6.8e7"}}, "sites_and_saddles_in_RPBE": {"terrace site": {"nearest_neighbours_A": "1 Co at 2.62, 2 Co at 2.64", "distance_beyond_the_edge's_row_A": -3.52, "height_over_the_edge's_row_A": 2.23, "most_displaced_atom_of_the_slab": "Co, by 0.03 Å", "adatom's_Bader_charge_e": 0.34, "adatom's_Hirshfeld_moment_muB_along_the_top_layer's": -0.25, "change_in_the_work_function_eV": -0.2, "atoms_around_the_adatom_A": "Sn 0.00 0.00 0.00; Co 0.00 -1.83 -1.87; Co -1.28 0.34 -2.29; Co 1.28 0.34 -2.29; Co 2.51 -1.79 -1.86; Co -2.51 -1.79 -1.86; Co 0.00 2.45 -2.70"}, "saddle on the terrace": {"energy_over_the_terrace_site_eV": 0.029, "nearest_neighbours_A": "1 Co at 2.57, 1 Co at 2.58, 1 Co at 2.91", "distance_beyond_the_edge's_row_A": -3.08, "height_over_the_edge's_row_A": 2.22, "most_displaced_atom_of_the_slab": "Co, by 0.07 Å", "adatom's_Bader_charge_e": 0.33, "adatom's_Hirshfeld_moment_muB_along_the_top_layer's": -0.26, "change_in_the_work_function_eV": -0.21, "adatom's_rough_share_of_the_motion_along_the_path": 0.98, "atoms_around_the_adatom_A": "Sn 0.00 0.00 0.00; Co 0.81 -1.43 -1.97; Co -0.50 0.80 -2.40; Co -1.72 -1.35 -1.92; Co 2.01 0.75 -2.33; Co -0.47 -3.47 -1.57; Co -2.99 0.76 -2.37; Co 3.30 -1.37 -1.96; Co 0.78 2.89 -2.80; Co -0.48 -1.07 -4.03"}, "site at the brink": {"energy_over_the_terrace_site_eV": 0.003, "nearest_neighbours_A": "2 Co at 2.59, 1 Co at 2.82", "distance_beyond_the_edge's_row_A": -1.78, "height_over_the_edge's_row_A": 2.24, "most_displaced_atom_of_the_slab": "Co, by 0.05 Å", "adatom's_Bader_charge_e": 0.31, "adatom's_Hirshfeld_moment_muB_along_the_top_layer's": -0.27, "change_in_the_work_function_eV": -0.18, "atoms_around_the_adatom_A": "Sn 0.00 0.00 0.00; Co 1.29 -0.10 -2.24; Co -1.30 -0.10 -2.24; Co 0.00 -2.14 -1.83; Co 0.00 2.02 -2.61; Co 2.50 -2.19 -1.84; Co -2.51 -2.19 -1.84; Co 2.52 2.03 -2.65; Co -2.52 2.03 -2.65"}, "saddle of the descent by a hop": {"energy_over_the_terrace_site_eV": 0.475, "nearest_neighbours_A": "2 Co at 2.53", "distance_beyond_the_edge's_row_A": 0.9, "height_over_the_edge's_row_A": 1.98, "most_displaced_atom_of_the_slab": "Co, by 0.05 Å", "adatom's_Bader_charge_e": 0.3, "adatom's_Hirshfeld_moment_muB_along_the_top_layer's": -0.37, "change_in_the_work_function_eV": -0.17, "adatom's_rough_share_of_the_motion_along_the_path": 0.98, "atoms_around_the_adatom_A": "Sn 0.00 0.00 0.00; Co -1.26 0.51 -2.13; Co 1.27 0.51 -2.13; Co 0.01 2.59 -2.48; Co 1.27 -1.39 -3.67; Co -1.26 -1.39 -3.67"}, "saddle of the descent by exchange": {"energy_over_the_terrace_site_eV": 0.507, "nearest_neighbours_A": "1 Co at 2.58, 1 Co at 2.60, 1 Co at 2.70, 1 Co at 2.81", "distance_beyond_the_edge's_row_A": -0.55, "height_over_the_edge's_row_A": 1.71, "most_displaced_atom_of_the_slab": "Co, by 1.23 Å, with its neighbours 1 Co at 2.20, 1 Co at 2.30, 1 Co at 2.51, 1 Co at 2.57, 1 Sn at 2.58 Å", "adatom's_Bader_charge_e": 0.15, "adatom's_Hirshfeld_moment_muB_along_the_top_layer's": -0.15, "change_in_the_work_function_eV": -0.08, "adatom's_rough_share_of_the_motion_along_the_path": 0.21, "atoms_around_the_adatom_A": "Sn 0.00 0.00 0.00; Co -0.85 -1.92 -1.51; Co 1.08 1.32 -1.96; Co -1.47 1.21 -1.91; Co 2.22 -0.81 -1.52; Co -2.84 -0.77 -1.52; Co 1.03 -0.63 -3.57; Co -1.44 -0.63 -3.58; Co -0.21 3.36 -2.39"}, "site at the step's foot": {"energy_over_the_terrace_site_eV": -0.573, "nearest_neighbours_A": "1 Co at 2.64, 2 Co at 2.74, 2 Co at 2.75", "distance_beyond_the_edge's_row_A": 2.41, "height_over_the_edge's_row_A": 0.31, "most_displaced_atom_of_the_slab": "Co, by 0.05 Å", "adatom's_Bader_charge_e": 0.24, "adatom's_Hirshfeld_moment_muB_along_the_top_layer's": -0.16, "change_in_the_work_function_eV": -0.02, "atoms_around_the_adatom_A": "Sn 0.00 0.00 0.00; Co 0.00 -1.73 -1.99; Co 1.26 2.31 -0.77; Co -1.26 2.31 -0.77; Co 1.30 0.42 -2.38; Co -1.30 0.42 -2.38; Co 2.51 -1.72 -2.00; Co -2.52 -1.72 -2.00; Co 0.00 2.57 -2.84"}, "saddle along the step's foot": {"energy_over_the_terrace_site_eV": -0.378, "nearest_neighbours_A": "1 Co at 2.61, 1 Co at 2.66, 2 Co at 2.78", "distance_beyond_the_edge's_row_A": 2.66, "height_over_the_edge's_row_A": 0.27, "most_displaced_atom_of_the_slab": "Co, by 0.15 Å", "adatom's_Bader_charge_e": 0.26, "adatom's_Hirshfeld_moment_muB_along_the_top_layer's": -0.16, "change_in_the_work_function_eV": -0.04, "adatom's_rough_share_of_the_motion_along_the_path": 0.96, "atoms_around_the_adatom_A": "Sn 0.00 0.00 0.00; Co 0.00 0.71 -2.51; Co 0.00 2.54 -0.79; Co 1.26 -1.48 -1.99; Co -1.25 -1.48 -1.99; Co -2.51 0.65 -2.35; Co 2.51 0.65 -2.35; Co 2.50 2.54 -0.78; Co -2.50 2.54 -0.78; Co 0.00 -3.60 -1.59; Co 1.27 2.81 -2.85; Co -1.26 2.81 -2.85"}}, "clean_surface": {"work_function_eV": {"RPBE": 4.56, "r²SCAN+rVV10": 4.88}, "largest_Hirshfeld_moment_of_an_atom_muB": {"RPBE": 1.95, "r²SCAN+rVV10": 1.96}}, "free_atom": {"moment_muB": {"RPBE": 2.0, "r²SCAN+rVV10": 2.0}}, "run_times": ["r²SCAN+rVV10 relaxation of a bulk metal in the DFT code (1 atoms): 13 s on 8 vCPUs (AMD EPYC).", "r²SCAN+rVV10 relaxation of a clean slab (80 atoms): 780 s on 16 vCPUs (AMD EPYC).", "RPBE relaxation of a bulk metal in the DFT code (1 atoms): 6 s on 8 vCPUs (AMD EPYC).", "RPBE relaxation of a clean slab, 2 runs (80 atoms): 115 to 316 s each on 16 vCPUs (AMD EPYC, AMD EPYC 9755).", "search for sites and paths on the learned potential PET-OMat-S v1.0.0 (81 atoms): 150 s on 8 vCPUs (AMD EPYC).", "RPBE single points that steer the search in the DFT code, 6 runs (81 atoms): 14 to 18 s each on one H100.", "search for sites and paths on the learned potential PET-OMat-S v1.0.0, corrected to the DFT points so far, 3 runs (81 atoms): 155 to 251 s each on 8 vCPUs (AMD EPYC).", "RPBE points that settle a minimum, and its search for lower states, in the DFT code, 5 runs (81 atoms): 28 to 43 s each on one H100.", "RPBE points that settle a saddle, and its search for lower states, in the DFT code, 4 runs (81 atoms): 28 to 42 s each on one H100.", "RPBE single point of a clean slab, with the search for lower states, in the DFT code (80 atoms): 1,162 s on 16 vCPUs (Intel Xeon).", "RPBE states of a free atom in the DFT code (1 atoms): 39 s on 8 vCPUs (AMD EPYC).", "RPBE single points for the adatom's vibrations in the DFT code, 6 runs (81 atoms): 28 to 41 s each on one H100.", "r²SCAN+rVV10 single point of a clean slab, with the search for lower states, in the DFT code (80 atoms): 1,119 s on 16 vCPUs (AMD EPYC).", "r²SCAN+rVV10 states of a free atom in the DFT code (1 atoms): 259 s on 8 vCPUs (AMD EPYC).", "r²SCAN+rVV10 points that settle a minimum, and its search for lower states, in the DFT code, 3 runs (81 atoms): 45 to 104 s each on one H100.", "r²SCAN+rVV10 points that settle a saddle, and its search for lower states, in the DFT code, 4 runs (81 atoms): 56 to 77 s each on one H100."]}